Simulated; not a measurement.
{"formula": "Sc3Ir2Si4", "space_group": "C2/m", "property": "orbital make-up of the electronic states", "method": {"name": "r²SCAN, with Löwdin's projections of the states", "program": "our DFT code", "known_error": "In our tests on 61 crystals, our DFT code and VASP agreed within 0.05 eV on a centre and 1 point on a share nine times in ten, but another choice of orbitals often changes a share by 10 to 60% of itself, and typically moves a centre by 0.1 eV, or by 0.3 for an early metal's d and 0.7 for a metal's p."}, "notes": ["Our DFT code projects the states on free atoms' orbitals, made orthogonal by Löwdin's method, and our own script averages over energy, so counts and shares are approximate.", "A shell's centre is the mean energy of the middle 80% of its filled states, over all its element's atoms, and its marks are the means around their 10% and 90% points. Its count includes its share of the bonds, so a formally empty shell has one too.", "Energies are from the Fermi level, and states are counted down to −12 eV, or −17 for Sc 3d and Si 3p. A shell may have gaps between its marks, so its centre is a mean and needn't be a level. Weight in a distant band can pull a mark far out, and the centre too.", "Densities of states are of both spins, and are converged to about 5%, except beside narrow peaks and in dips. Those at the Fermi level are averaged over about 0.1 eV, so beside a steep edge they take in its tail.", "The rest of the states lies in shells that aren't named, such as most elements' outer s, or in no orbital, as between the atoms. Most metals' empty p shells aren't projected on, so their neighbours' counts and shares take in part of that weight.", "The d shell of Sc is wide enough to take in part of the neighbours' states, so its weight in the filled states and at the Fermi level can be too high.", "These states are calculated without spin–orbit coupling, which would split Ir 5d."], "caution": "The crystal's structure or ground state is in some doubt; see the notes after the results.", "values": {"filled_shells": {"Sc 3d": {"electrons_per_atom": 1.9, "centre_eV": -2.43, "lower_mark_eV": -7.0, "upper_mark_eV": -0.4}, "Ir 5d": {"electrons_per_atom": 8.1, "centre_eV": -3.86, "lower_mark_eV": -6.2, "upper_mark_eV": -1.6}, "Si 3p": {"electrons_per_atom": 3.0, "centre_eV": -4.07, "lower_mark_eV": -7.4, "upper_mark_eV": -1.2}}, "states_at_the_fermi_level_per_eV_per_atom": 0.46, "mean_states_per_eV_per_atom_in_ranges_from_the_fermi_level": {"−1.5 to 0 eV": 0.42, "−0.3 to 0 eV": 0.4, "0 to 0.3 eV": 0.5, "0 to 1.5 eV": 0.51}, "shares_at_the_fermi_level_percent": {"Sc 3d": 52, "Ir 5d": 20, "Si 3p": 18, "the rest": 10}, "states_at_the_fermi_level_per_eV_per_atom_of_its_element": {"Sc 3d": 0.72, "Ir 5d": 0.42, "Si 3p": 0.19}}, "structure": {"cell": {"a": 10.189, "b": 4.056, "c": 7.648, "beta": 110.06}, "sites": [["Sc", "2a", 0, 0, 0], ["Sc", "4i", 0.3787, 0, 0.304], ["Ir", "4i", 0.3181, 0, 0.6441], ["Si", "4i", 0.0842, 0, 0.4069], ["Si", "4i", 0.2747, 0, 0.9273]], "relaxed_in": "r²SCAN", "starting_structure": "a calculated one from the Alexandria database"}, "ground_state": {"method": "r²SCAN", "program": "our DFT code", "energy_above_hull_meV_per_atom": 47, "magnetic_order": "none"}, "notes_on_the_results": {"notes": ["Within 1.5 eV of the Fermi level the density of states, per eV and atom and averaged over about 0.1 eV, is highest (0.58) at +1.20 eV. Within 1.5 eV of the Fermi level it is lowest (0.31) at −0.45 eV.", "The remaining notes are on the crystal's structure and ground state.", "Another structure of this formula, one built by analogy with a form of Sc₃Ni₂Si₄, in space group Pnma, lies 45 meV per atom below the crystal."]}, "run_times": {"this_property": ["Our DFT code, r²SCAN single point with density of states (9 atoms, 500 k-points, 2,916-point k-mesh for the density of states): 64 s on 16 vCPUs (Intel Xeon)."]}}